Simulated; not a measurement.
{"formula": "Pt3CuSn", "space_group": "C2/c", "property": "electric field gradients and quadrupole couplings", "method": {"name": "r²SCAN", "program": "dft", "known_error": "These runs use's own PAW data, which differ from the ground state's."}, "notes": ["The gradients are for atoms at rest. Vzz is the tensor's principal value of largest size. A coupling is the size of eQVzz/h, for the isotope's tabulated quadrupole moment Q (Stone, IAEA, INDC(NDS)-0833, 2021). A site's number counts its element's sites in the structure's order.", "Spin–orbit coupling is left out, which can move the gradients at and beside Pt and Sn. In our tests it moved some heavy elements' by next to nothing, and Bi's in Bi₂Se₃ by over half."], "caution": "Some of these results are doubtful; see the notes after them.", "values": {"sites": {"Pt1": {"Vzz_1e21_V_per_m2": 9.85, "asymmetry": 0.31, "Vzz_axis": "at 64° to its shortest bond (to Cu)"}, "Pt2": {"Vzz_1e21_V_per_m2": 17.3, "asymmetry": 0.31, "Vzz_axis": "at 49° to its shortest bond (to Sn)"}, "Pt3": {"Vzz_1e21_V_per_m2": 8.7, "asymmetry": 0.84, "Vzz_axis": "at 65° to its shortest bond (to Cu)"}, "Cu": {"Vzz_1e21_V_per_m2": 2.13, "asymmetry": 0.85, "isotope": "63Cu", "quadrupole_coupling_size_MHz": 11.3, "highest_NQR_line_MHz": 6.32}, "Sn": {"Vzz_1e21_V_per_m2": -6.35, "asymmetry": 0.38}}}, "structure": {"cell": {"a": 4.602, "b": 15.121, "c": 4.617, "beta": 104.39}, "sites": [["Pt", "4e", 0, 0.0546, 0.25], ["Pt", "4e", 0, 0.2496, 0.25], ["Pt", "4e", 0, 0.4425, 0.25], ["Cu", "4e", 0, 0.8562, 0.25], ["Sn", "4e", 0, 0.6496, 0.25]], "relaxed_in": "r²SCAN", "starting_structure": "a calculated one from the Alexandria database"}, "ground_state": {"method": "r²SCAN", "program": "dft", "energy_above_hull_meV_per_atom": 56, "magnetic_order": "none"}, "notes_on_the_results": {"notes": ["By Löwdin's projections in the DFT code, Pt1's d orbitals hold 9.12 electrons, and dxy + dx²−y² − (dxz + dyz)/2 − dz² is +0.03, with z along the axis of Vzz; Pt2's d orbitals hold 9.16 electrons, and dxy + dx²−y² − (dxz + dyz)/2 − dz² is −0.02, with z along the axis of Vzz; Pt3's d orbitals hold 9.13 electrons, and dxy + dx²−y² − (dxz + dyz)/2 − dz² is +0.02, with z along the axis of Vzz. These counts move charge from anions to cations, so they compare only between sites with like neighbours, and to about 0.03 electron. A positive imbalance makes Vzz more positive, but uneven p orbitals, which aren't counted, often outweigh it.", "The gradient at Pt1, Pt2 and Pt3 is what is left of large parts that cancel.", "At Cu and Sn, a coarser mesh of k-points may change the gradient by up to a quarter, or by 0.04 × 10²¹ V/m² where it is small.", "We haven't compared a gradient at Pt1, Pt2 and Pt3 with measurement, so the known error doesn't cover it.", "Where the asymmetry is near 1, Vzz's sign and axis say little."]}, "run_times": {"this_property": ["r²SCAN single point with electric field gradients (10 atoms, 2,592 k-points): 88 s on 16 vCPUs (Intel Xeon).", "r²SCAN single point with electric field gradients on a coarser k-mesh as a check (10 atoms, 1,260 k-points): 45 s on 16 vCPUs (Intel Xeon).", "r²SCAN single point (10 atoms, 675 k-points): 25 s on 16 vCPUs (AMD EPYC).", "Together these used 42 vCPU-minutes."]}}